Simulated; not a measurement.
{"formula": "BaNbVO6", "space_group": "P3", "property": "spin–orbit splittings at the band edges", "method": {"name": "r²SCAN with spin–orbit coupling", "program": "dft", "known_error": "In our tests on 11 semiconductors with no atom heavier than tellurium, r²SCAN's split-off energies were typically 5% under the measured ones (in Carrier and Wei, arXiv:cond-mat/0403409), while its gaps are usually too narrow, and its spin splittings have had only one test against measurement (Sakano et al., arXiv:1205.3005)."}, "notes": ["The bands, and so the gap, were made self-consistent with spin–orbit coupling, with no atom moved.", "Coordinates of k are in the reciprocal axes of the conventional cell.", "The remaining notes are on the crystal's structure and ground state.", "In our tests on thirteen oxides of pentavalent V, the gap in r²SCAN was from 13% narrower than the measured one to 30% wider, and more often wider."], "structure": {"cell": {"a": 5.203, "c": 5.691}, "sites": [["Ba", "1a", 0, 0, 0], ["Nb", "1b", "1/3", "2/3", 0.4543], ["V", "1c", "2/3", "1/3", 0.5493], ["O", "3d", 0.3961, 0.0156, 0.3083], ["O", "3d", 0.4084, 0.397, 0.6957]], "relaxed_in": "r²SCAN", "starting_structure": "a calculated one from the Alexandria database"}, "values": {"r²SCAN_gap_without_the_coupling_eV": 3.04, "r²SCAN_gap_with_the_coupling_eV": 3.03, "valence_top_at": "Γ", "conduction_bottom_at": "near k = (0.67, −0.33, 0.13)", "valence_spin_splitting_meV": 0, "valence_spin_splitting_coefficient_α_eV_Å": "under 0.05", "conduction_spin_splitting_meV": 15}, "ground_state": {"method": "r²SCAN", "program": "dft", "energy_above_hull_meV_per_atom": 58, "magnetic_order": "none"}, "notes_on_the_results": {"notes": ["Without the coupling, the valence edge at Γ has three levels within 232 meV. With it, the second pair of levels there lies 211 meV lower than the first, and the third 270 meV lower. The closest fit to one threefold level has a split-off energy of 79 meV. That doesn't count as a value, since unrelated levels can fit an energy so far under their spread by chance.", "Without the coupling, the conduction edge isn't a threefold level that lies clear of the other bands, so it gets no split-off energy.", "Spins at the valence edge: the band's two branches lie within 1 meV of each other. Near Γ they have no splitting that is linear in k, or one with a coefficient under 0.05 eV Å. The fit gives about 0.042, which is too small to be resolved here.", "Spins at the conduction edge: the band's two branches lie 15 meV apart, with their spins along [0 0 1]. The edge is a valley away from the k-points at which time reversal makes them meet, so it has no linear coefficient."]}, "run_times": {"this_property": ["r²SCAN+SOC single point with band energies (9 atoms, 81 k-points, with a search for the band edges over many further k-points): 20 s on 16 vCPUs (AMD EPYC)."]}}